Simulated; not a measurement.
{"formula": "Cs2RbMg2Br7", "space_group": "I4/mmm", "property": "relaxed structure and formation energy", "method": {"name": "r²SCAN+rVV10", "program": "dft"}, "notes": ["A learned potential took the relaxation's first steps, and DFT finished it. No distortion of lower symmetry was looked for, except any that an order of spins or orbitals brings, so the crystal may be unstable against one.", "The hull is built from a list of measured and predicted phases of these elements, in the same method. Most of those were relaxed by a learned potential and then loosely by DFT, which in a few left the potential's cell as it was.", "A label such as Br1 counts that element's sites, in the structure's order.", "The formation energy is relative to bcc Cs, bcc Rb, hcp Mg and solid Br₂.", "Our list of phases has no other structure of this formula, so none was compared.", "The gap of a halide in r²SCAN+rVV10 is typically 25 to 35% too narrow, by our tests."], "structure": {"cell": {"a": 5.327, "c": 28.028}, "sites": [["Cs", "4e", 0, 0, 0.1816], ["Rb", "2a", 0, 0, 0], ["Mg", "4e", 0, 0, 0.404], ["Br", "2b", 0, 0, 0.5], ["Br", "4e", 0, 0, 0.31], ["Br", "8g", 0, 0.5, 0.0916]], "relaxed_in": "r²SCAN+rVV10", "before_relaxation": {"source": "a calculated one from the Alexandria database", "space_group": "I4/mmm", "cell": {"a": 5.449, "c": 28.571}, "sites": [["Cs", "4e", 0, 0, 0.1811], ["Rb", "2a", 0, 0, 0], ["Mg", "4e", 0, 0, 0.4044], ["Br", "2b", 0, 0, 0.5], ["Br", "4e", 0, 0, 0.3116], ["Br", "8g", 0, 0.5, 0.0917]]}}, "values": {"formation_energy_eV_per_atom": -1.894, "energy_above_hull_meV_per_atom": 27, "cohesive_energy_eV_per_atom": 3.26, "band_gap_eV": 4.06, "gap_is_direct": false, "least_direct_gap_eV": 4.4, "density_g_per_cm3": 4.01, "volume_Å3_per_atom": 33.14, "magnetic_order": "none", "dimensions_of_bonding": 3, "is_polar": false, "nearest_neighbours_Å": {"Mg–Br": 2.64, "Cs–Br": 3.6, "Rb–Br": 3.7}, "neighbours": {"Cs": "9 Br (1 at 3.60, 4 at 3.67 and 4 at 3.77 Å)", "Rb": "12 Br (8 at 3.70 and 4 at 3.77 Å) [RbBr₁₂ cuboctahedron]", "Mg": "6 Br (1 at 2.64, 4 at 2.67 and 1 at 2.69 Å) [MgBr₆ octahedron]", "Br1": "2 Mg at 2.69 Å (180° apart) and 4 Rb at 3.77 Å", "Br2": "1 Mg at 2.64 Å and 5 Cs (1 at 3.60 and 4 at 3.77 Å)", "Br3": "2 Mg at 2.67 Å (175° apart), 2 Cs at 3.67 Å and 2 Rb at 3.70 Å"}, "lowest_mixture_of_other_formulas": [{"formula": "CsMgBr3", "space_group": "P6_3/mmc", "share_of_atoms": 0.833, "formation_energy_eV_per_atom": -1.908, "structure_is_from": "the Materials Project"}, {"formula": "RbBr", "space_group": "Pm-3m", "share_of_atoms": 0.167, "formation_energy_eV_per_atom": -1.985, "structure_is_from": "the Materials Project"}], "energy_above_that_mixture_meV_per_atom": 27}, "notes_on_the_results": {"notes": ["Through its 6 Br, Mg shares corners with 5 Mg (Mg–Br–Mg 175 to 180°). That count leaves out Cs and Rb.", "The RbBr in the mixture lies 3 meV per atom below its usual form, which is in space group Fm-3m (COD 9009737).", "No moments survive from a start with parallel spins.", "The band gap is indirect, from the zone-boundary point k = (0.5, 0, 0.5) to Γ. The least direct gap lies at Γ. Here k is in the reciprocal axes of the conventional cell."], "on_the_method": {"known_error": "On compounds with a large volume per atom in our tests, it missed measured formation enthalpies by 0.06 eV per atom and volumes by 1.7% on average. Its competing phases and elements may have used any of our builds. Put on one zero, their energies agreed within 0.13 meV per atom in nine of ten, but about one magnetic run in fifty ended in another state."}}, "run_times": {"relaxation_and_ground_state": ["The learned potential PET-MAD, first guess at the structure, which DFT may not use (12 atoms): 15 s on 4 vCPUs (AMD EPYC).", "r²SCAN+rVV10 single point, 2 runs (12 atoms): 13 s (25 k-points, spin-polarised) and 19 s (100 k-points) on 4 vCPUs (Intel Xeon).", "r²SCAN+rVV10 relaxation (12 atoms, 25 k-points, 5 steps): 16 s on 4 vCPUs (Intel Xeon).", "r²SCAN+rVV10 single point with band energies (12 atoms, 25 k-points, bands at 30 k-points): 7 s on 16 vCPUs (Intel Xeon).", "r²SCAN+rVV10 single point with band energies (12 atoms, 25 k-points, bands at 20 k-points): 19 s on 4 vCPUs (Intel Xeon).", "Together these used 7.3 vCPU-minutes."]}}